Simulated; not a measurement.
{"formula": "C15H13Br2MnN3", "space_group": "P-1", "property": "orbital make-up of the electronic states", "method": {"name": "r²SCAN+rVV10, with Löwdin's projections of the states", "program": "our DFT code", "known_error": "In our tests on 61 crystals, our DFT code and VASP agreed within 0.05 eV on a centre and 1 point on a share nine times in ten, but another choice of orbitals often changes a share by 10 to 60% of itself, and typically moves a centre by 0.1 eV, or by 0.3 for an early metal's d and 0.7 for a metal's p."}, "notes": ["Our DFT code projects the states on free atoms' orbitals, made orthogonal by Löwdin's method, and our own script averages over energy, so counts and shares are approximate.", "A shell's centre is the mean energy of the middle 80% of its filled states, over all its element's atoms, and its marks are the means around their 10% and 90% points. Its count includes its share of the bonds, so a formally empty shell has one too.", "What a shell has below the lowest energy that is counted, as in the 2s bands of N, O and F, is left out, so its count can be short.", "Energies are from the valence-band top, and states are counted down to −12 eV. A shell may have gaps between its marks, so its centre is a mean and needn't be a level. Weight in a distant band can pull a mark far out, and the centre too.", "The shares of the highest filled and the lowest empty state are means over any states that are degenerate with them. Those within 0.3 eV can differ, since a flatter band nearby can outweigh that state.", "The rest of the states lies in shells that aren't named, such as most elements' outer s, or in no orbital, as between the atoms. Most metals' empty p shells aren't projected on, so their neighbours' counts and shares take in part of that weight.", "These states are calculated without spin–orbit coupling, which would split Br 4p.", "The remaining notes are on the crystal's structure and ground state.", "Without a U, the gap in r²SCAN+rVV10 of a compound with moments on an open d shell can be several times too narrow.", "r²SCAN+rVV10 can choose the wrong magnetic order, or give one to a crystal that really has none."], "structure": {"cell": {"a": 8.802, "b": 9.824, "c": 9.744, "alpha": 103.35, "beta": 109.67, "gamma": 97.33}, "sites": [["N", "2i", 0.0209, 0.0049, 0.2181], ["N", "2i", 0.0211, 0.2905, 0.2805], ["N", "2i", 0.329, 0.2579, 0.4554], ["H", "2i", 0.0131, 0.0992, 0.7853], ["H", "2i", 0.0179, 0.6194, 0.6814], ["H", "2i", 0.0364, 0.406, 0.0605], ["H", "2i", 0.124, 0.0148, 0.1921], ["H", "2i", 0.2456, 0.1637, 0.0258], ["H", "2i", 0.2441, 0.6467, 0.905], ["H", "2i", 0.259, 0.7075, 0.3876], ["H", "2i", 0.2865, 0.4918, 0.0155], ["H", "2i", 0.267, 0.5931, 0.5923], ["H", "2i", 0.4782, 0.0796, 0.1862], ["H", "2i", 0.436, 0.5193, 0.8122], ["H", "2i", 0.48, 0.822, 0.1254], ["H", "2i", 0.4752, 0.1947, 0.6307], ["Mn", "2i", 0.0874, 0.1617, 0.4597], ["C", "2i", 0.1107, 0.9525, 0.8838], ["C", "2i", 0.1121, 0.8066, 0.8508], ["C", "2i", 0.1564, 0.3979, 0.1342], ["C", "2i", 0.1666, 0.3374, 0.2502], ["C", "2i", 0.2434, 0.0501, 0.0045], ["C", "2i", 0.2444, 0.76, 0.9375], ["C", "2i", 0.2992, 0.4477, 0.1096], ["C", "2i", 0.3218, 0.3227, 0.3447], ["C", "2i", 0.3741, 0.003, 0.0934], ["C", "2i", 0.375, 0.8577, 0.0596], ["C", "2i", 0.3751, 0.6977, 0.4659], ["C", "2i", 0.3796, 0.6353, 0.5788], ["C", "2i", 0.4521, 0.4385, 0.2022], ["C", "2i", 0.4668, 0.3759, 0.3213], ["C", "2i", 0.4756, 0.2488, 0.5455], ["Br", "2i", 0.0894, 0.3675, 0.6839], ["Br", "2i", 0.2197, 0.9787, 0.5897]], "relaxed_in": "r²SCAN+rVV10", "starting_structure": "a measured one from the Crystallography Open Database"}, "values": {"filled_shells": {"N 2p": {"electrons_per_atom": 3.7, "centre_eV": -6.03, "lower_mark_eV": -9.7, "upper_mark_eV": -2.3}, "H 1s": {"electrons_per_atom": 0.6, "centre_eV": -6.83, "lower_mark_eV": -10.0, "upper_mark_eV": -4.1}, "Mn 3d": {"electrons_per_atom": 5.2, "centre_eV": -2.03, "lower_mark_eV": -3.7, "upper_mark_eV": -0.1}, "C 2p": {"electrons_per_atom": 2.7, "centre_eV": -5.65, "lower_mark_eV": -9.7, "upper_mark_eV": -1.9}, "Br 4p": {"electrons_per_atom": 5.7, "centre_eV": -2.16, "lower_mark_eV": -3.4, "upper_mark_eV": -1.1}}, "shares_within_0.3_eV_of_the_valence_band_top_percent": {"Mn 3d": 48, "Br 4p": 27, "N 2p": 15, "C 2p": 5, "H 1s": 1, "the rest": 5}, "shares_within_0.3_eV_of_the_conduction_band_bottom_percent": {"C 2p": 79, "N 2p": 15, "Mn 3d": 1, "H 1s": 1, "the rest": 4}, "shares_of_the_highest_filled_state_percent": {"Mn 3d": 48, "Br 4p": 26, "N 2p": 15, "C 2p": 5, "H 1s": 1, "the rest": 5}, "shares_of_the_lowest_empty_state_percent": {"C 2p": 79, "N 2p": 14, "Mn 3d": 2, "H 1s": 1, "the rest": 4}}, "ground_state": {"method": "r²SCAN+rVV10", "program": "our DFT code", "energy_above_hull_meV_per_atom": 176, "magnetic_order": "antiferromagnetic"}, "run_times": {"this_property": ["Our DFT code, r²SCAN+rVV10 single point with density of states (68 atoms, 3×3×3 k-mesh, 294-point k-mesh for the density of states, spin-polarised): 12 min on 16 vCPUs (AMD EPYC)."]}}